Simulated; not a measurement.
{"formula": "Sr2Mn2CuAs2O2", "space_group": "I-4m2", "property": "magnetic ground state among collinear orders", "method": {"name": "r²SCAN", "program": "dft", "known_error": "On metals of V to Ni other than oxides and halides in our tests, it told rightly whether a magnet has a net moment or is an antiferromagnet in 82 of 96, made strong magnets' net moments 14% too large on average, and gave moments to 13 of 22 that have no magnetic order. Its competing phases and elements may have used one too. Put on one zero, their energies agreed within 0.13 meV per atom in nine of ten, but about one magnetic run in fifty ended in another state."}, "notes": ["The moments are spins alone, and a site's is that within a sphere whose radius is about 0.4 of its atom's shortest bond.", "A label such as Mn1 counts that element's sites, in the structure's order.", "Moments that are too large can reverse the polarisation's sign, as they do in iron.", "In our tests r²SCAN made most magnetic metals' net moments too large, a few by over half. A weak moment can be several times too large, and even a large one may not be real."], "caution": "Some of these results are doubtful; see the notes after them.", "values": {"magnetic_order": "ferrimagnetic", "kind_of_order_is_decided_in_this_method": true, "net_moment_μB_per_formula_unit": 0.13, "magnetisation_T": 0.01, "site_moments_μB": {"Mn1": 3.67, "Mn2": -3.9, "As": 0.06, "O": 0.05}, "spin_polarisation_at_fermi_level_percent": -44, "list_of_orders": [{"order": "the ground state's order (spins opposed in none of the Mn1–Mn1 pairs at 4.06 Å and all of the Mn1–Mn2 pairs at 5.09 Å)", "energy_meV_per_magnetic_atom": -67}, {"order": "spins opposed in none of the Mn1–Mn1 pairs at 4.06 Å and half of the Mn1–Mn2 pairs at 5.09 Å", "energy_meV_per_magnetic_atom": -36}, {"order": "spins opposed in half of the Mn1–Mn1 pairs at 4.06 Å and 3/4 of the Mn1–Mn2 pairs at 5.09 Å", "energy_meV_per_magnetic_atom": -17.1}, {"order": "parallel spins", "energy_meV_per_magnetic_atom": 0}, {"order": "spins opposed in all of the Mn1–Mn1 pairs at 4.06 Å and half of the Mn1–Mn2 pairs at 5.09 Å", "energy_meV_per_magnetic_atom": 66}]}, "structure": {"cell": {"a": 4.059, "c": 18.593}, "sites": [["Sr", "4e", 0, 0, 0.4099], ["Mn", "2a", 0, 0, 0], ["Mn", "2c", 0, 0.5, 0.25], ["Cu", "2d", 0, 0.5, 0.75], ["As", "4e", 0, 0, 0.1706], ["O", "4f", 0, 0.5, 0.5004]], "relaxed_in": "r²SCAN", "starting_structure": "a calculated one from the Materials Project"}, "ground_state": {"method": "r²SCAN", "program": "dft", "energy_above_hull_meV_per_atom": 0}, "notes_on_the_results": {"notes": ["By their coarse meshes of k-points, the list's energies can be several meV off.", "The polarisation is averaged over about 0.1 eV, and is negative since it favours the minority spin.", "Spins are parallel out to 4.06 Å, and opposed in all of the Mn1–Mn2 pairs at 5.07 Å and in none of the Mn1–Mn1 pairs at 5.74 Å. The pairs that O bridges at over 140° are Mn–O–Mn at 4.06 Å (180°), all parallel.", "This is the lowest state found from eight collinear starts. The list's distances and energies, per Mn, are from rougher runs with fewer k-points, on the structure relaxed from parallel spins. With the two compared states relaxed and with the full k-points, this state lies 68 meV per Mn below parallel spins. The list leaves out further states, from −4.4 up."]}}